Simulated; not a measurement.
{"subject": "Diffusion of Ni along the coincidence interface of Cu(111) with Ti-terminated TiN(111)", "series": ["Solutes and the host's own atoms diffusing along the coincidence interface of Cu(111) with Ti-terminated TiN(111), in which the moving element changes", "Diffusion of Ni along interfaces of Cu (fcc), in which the liner or cap changes"], "method": "Plane-wave PAW r²SCAN, at a cutoff of 510 eV, with no spin–orbit coupling, zero-point energy, tunnelling or entropy. The periodic cell has 147 sites and one defect, 8.8 Å from its images. Its size is fixed, as are the atoms at its second interface, 14.7 Å away through the Cu and 9.6 Å on the other side. The perfect crystal's cell has 108 sites, and meshes that are about as dense. A learned potential proposed the defect's forms and the hops between them, some of several atoms at once, from 4.5 Å into the Cu, where heights are negative, to 1.0 Å beyond the interface. The guest wasn't tried on the sites of the TiN or inside that, where it may lie lower. An optimiser of ours then relaxed on r²SCAN's forces the forms that might be lowest, and the forms and saddles of the lowest routes, aiming at 0.03 eV/Å, on 6 k-points and with a Gaussian smearing of 0.25 eV. Hops in which atoms pass from site to site in a ring round the cell were left out. Each relaxed hop was traced from end to end, in steps that move no atom by more than about 1 Å, so a short one may have no points but its ends and its top. No frequencies were calculated. Each energy is a single point on 35 k-points, with a search for lower electronic states, extrapolated from a smearing of 0.15 eV. There the program solves a few k-points and interpolates to the rest, and the search's trials take a coarser mesh. The other methods are such single points on r²SCAN's deciding structures, on 35 k-points, scaled to their own volume of Cu: PBEsol (480 eV, lengths × 0.9964) and RPBE (480 eV, lengths × 1.0269). Lengths, charges and moments are r²SCAN's. A route is a chain of hops that carries Ni on without end, at least partly along the named direction, and its migration barrier is its highest point over that defect's lowest form. A guest and its vacancy or extra atom travel together, within about half the cell's width, so routes on which they part are left out. Each activation energy counts from the lowest state in its own cell, so where the interface binds the mover it can have a higher one than the crystal and still carry more. An activation energy adds the cost of forming that defect from the lowest state of Ni in the same cell, with the host's atoms taken from or given to the perfect crystal.", "known_errors": "In random cases without a gap, a second search, twice as hard and on another potential, changed the easiest direction's value by 0.03 eV on average (2% of the mean value), and by over 0.1 eV in 4 of 32, and the other direction's by 0.02 eV on average (1% of the mean value), and by over 0.1 eV in 3 of 32. In tests, mostly of metals' grain boundaries, a new search in a cell of about twice the area changed the easiest direction's value by 0.15 eV on average (8% of the mean value), and by over 0.1 eV in 7 of 12, and the other direction's by 0.13 eV on average (6% of the mean value), and by over 0.1 eV in 3 of 11. One ordered boundary or interface at 0 K isn't a real one, which is more disordered and has many routes.", "lab_check": "This sort missed its lab check, of activation energies along wires' interfaces. Differences between liners or caps were off by 0.39 eV, or 128% of their measured size. Real liners and caps are often amorphous, and ours are crystals.", "clean_interface": {"method": "r²SCAN", "surface_cells_of_wire_and_partner": [4, 3], "angle_between_their_shortest_lattice_vectors_deg": 30.0, "wire_strain_percent": 0, "partner_principal_strains_percent": [-2.4, -2.4], "wire_thickness_A": 14.7, "partner_thickness_A": 9.6, "wire_atoms_in_a_full_layer": 12, "wire_atoms_added_at_the_interface": 0, "wires_outer_layers": [{"atoms": 12, "spacing_from_the_partners_first_layer_A": 2.27}], "pairs_across_the_interface": {"Cu-N": {"shortest_A": 3.52}, "Cu-Ti": {"shortest_A": 2.5, "within_3.5_A": {"pairs_per_nm2": 54.2, "mean_A": 2.87}}}, "work_of_separation_J_m2": 3.65, "work_of_parting_one_layer_within_the_wire_J_m2": 3.0, "found_by": "learned potentials' searches over translations and the number of the wire's atoms, with the lowest forms relaxed in r²SCAN. The orientation and termination were chosen, and the interface was kept sharp."}, "doubts": ["Some of these results are doubtful; see the notes after them."], "in_the_perfect_crystal": [{"defect": "Ni on a site", "searched": {"PET-MAD": {"starts": 5, "forms": 1}, "r²SCAN": {"forms": 1}}, "forms": [{"form": "A", "Ni": {"neighbours_A": {"Cu": [2.51, 2.51, 2.51, 2.51, 2.52, 2.52, 2.52, 2.52, 2.52, 2.52, 2.52, 2.52]}, "next_atom_beyond_those_A": 3.57, "Voronoi_volume_A3": 11.3, "from_the_nearest_Cu_site_A": 0.0, "Bader_charge_e": -0.08, "moment_muB": 0.0}, "over_the_lowest_form_eV": {"r²SCAN": 0.0}}], "lowest_form_over_the_lowest_state_of_Ni_here_eV": {"r²SCAN": 0.0, "PBEsol": 0.0, "RPBE": 0.0}}, {"defect": "Ni in place of Cu, with one Cu vacancy", "searched": {"PET-MAD": {"starts": 20, "forms": 6, "paths": 10}, "r²SCAN": {"forms": 6, "paths": 2}}, "forms": [{"form": "A", "Ni": {"neighbours_A": {"Cu": [2.51, 2.51, 2.51, 2.51, 2.51, 2.51, 2.51, 2.51, 2.52, 2.52, 2.52, 2.52]}, "next_atom_beyond_those_A": 3.57, "Voronoi_volume_A3": 11.2, "from_the_nearest_Cu_site_A": 0.01, "Bader_charge_e": -0.09, "moment_muB": 0.0}, "emptiest_Cu_site_before_it_was_emptied": {"neighbours_A": {"Cu": [2.53, 2.53, 2.53, 2.53, 2.53, 2.53, 2.53, 2.53, 2.53, 2.53, 2.53, 2.53]}, "next_atom_beyond_those_A": 3.58, "Voronoi_volume_A3": 11.4}, "nearest_atom_to_that_site_now_A": 2.49, "Ni_to_that_A": 3.57, "over_the_lowest_form_eV": {"r²SCAN": 0.0}}, {"form": "B", "Ni": {"neighbours_A": {"Cu": [2.51, 2.51, 2.51, 2.51, 2.51, 2.52, 2.52, 2.52, 2.52, 2.52, 2.52, 2.54]}, "next_atom_beyond_those_A": 3.57, "Voronoi_volume_A3": 11.3, "from_the_nearest_Cu_site_A": 0.0, "Bader_charge_e": -0.08, "moment_muB": 0.0}, "emptiest_Cu_site_before_it_was_emptied": {"neighbours_A": {"Cu": [2.53, 2.53, 2.53, 2.53, 2.53, 2.53, 2.53, 2.53, 2.53, 2.53, 2.53, 2.53]}, "next_atom_beyond_those_A": 3.58, "Voronoi_volume_A3": 11.4}, "nearest_atom_to_that_site_now_A": 2.49, "Ni_to_that_A": 5.06, "over_the_lowest_form_eV": {"r²SCAN": 0.04}}, {"form": "C", "Ni": {"neighbours_A": {"Cu": [2.49, 2.49, 2.49, 2.49, 2.51, 2.51, 2.51, 2.51, 2.51, 2.51, 2.51]}, "next_atom_beyond_those_A": 3.56, "Voronoi_volume_A3": 11.9, "from_the_nearest_Cu_site_A": 0.0, "Bader_charge_e": -0.08, "moment_muB": 0.0}, "emptiest_Cu_site_before_it_was_emptied": {"neighbours_A": {"Cu": [2.53, 2.53, 2.53, 2.53, 2.53, 2.53, 2.53, 2.53, 2.53, 2.53, 2.53, 2.53]}, "next_atom_beyond_those_A": 3.58, "Voronoi_volume_A3": 11.4}, "nearest_atom_to_that_site_now_A": 2.48, "Ni_to_that_A": 2.53, "over_the_lowest_form_eV": {"r²SCAN": 0.09}}], "lowest_form_over_the_lowest_state_of_Ni_here_eV": {"r²SCAN": 1.14, "PBEsol": 1.24, "RPBE": 0.99}, "main_hops": [{"hop": 1, "between_forms": ["C", "C"], "atoms_that_move_A": [["Ni", 2.52]], "Ni_at_the_top": {"neighbours_A": {"Cu": [2.33, 2.33, 2.33, 2.33, 2.69, 2.7, 2.7, 2.7]}, "next_atom_beyond_those_A": 3.3, "Voronoi_volume_A3": 14.2, "Bader_charge_e": 0.02, "moment_muB": -0.0}, "top_over_its_two_ends_eV": {"r²SCAN": [1.05, 1.05]}, "top_over_the_lowest_form_eV": {"r²SCAN": 1.14}}], "lowest_route_in_any_direction": {"hops_in_a_repeat": 5, "repeat_A": 2.53, "highest_hop": 1, "migration_barrier_eV": {"r²SCAN": 1.14, "PBEsol": 1.14, "RPBE": 0.99}}}, {"defect": "Ni as an interstitial, or on a site beside an interstitial Cu atom", "not_calculated": "The learned potential put this defect's forms, and any routes that it found, over 1 eV above another's."}], "at_the_interface": [{"defect": "Ni on a site", "searched": {"PET-MAD": {"starts": 20, "forms": 4}, "r²SCAN": {"forms": 3}}, "forms": [{"form": "A", "Ni": {"height_A": -1.06, "neighbours_A": {"Ti": [2.35], "Cu": [2.4, 2.51, 2.53, 2.53, 2.54, 2.55, 2.58, 2.63, 2.64]}, "next_atom_beyond_those_A": 3.07, "Voronoi_volume_A3": 12.3, "from_the_nearest_Cu_site_A": 0.11, "Bader_charge_e": -0.41, "moment_muB": 0.0}, "over_the_lowest_form_eV": {"r²SCAN": 0.0}}, {"form": "B", "Ni": {"height_A": -0.95, "neighbours_A": {"Cu": [2.41, 2.41, 2.41, 2.65, 2.65, 2.65, 2.66, 2.67, 2.67], "Ti": [2.64, 2.64, 2.64]}, "next_atom_beyond_those_A": 3.66, "Voronoi_volume_A3": 12.1, "from_the_nearest_Cu_site_A": 0.11, "Bader_charge_e": -0.62, "moment_muB": 0.0}, "over_the_lowest_form_eV": {"r²SCAN": 0.1}}], "lowest_form_over_the_lowest_state_of_Ni_here_eV": {"r²SCAN": 0.0, "PBEsol": 0.0, "RPBE": 0.0}}, {"defect": "Ni in place of Cu, with one Cu vacancy", "searched": {"PET-MAD": {"starts": 96, "forms": 72, "paths": 195}, "r²SCAN": {"forms": 18, "paths": 12, "further_tops_looked_at": 9}}, "forms": [{"form": "A", "Ni": {"height_A": -1.11, "neighbours_A": {"Ti": [2.29], "Cu": [2.42, 2.5, 2.51, 2.52, 2.52, 2.54, 2.58, 2.62, 2.63]}, "next_atom_beyond_those_A": 3.29, "Voronoi_volume_A3": 12.1, "from_the_nearest_Cu_site_A": 0.35, "Bader_charge_e": -0.34, "moment_muB": 0.0}, "emptiest_Cu_site_before_it_was_emptied": {"height_A": -1.16, "neighbours_A": {"Cu": [2.4, 2.49, 2.53, 2.53, 2.54, 2.54, 2.54, 2.59, 2.66], "Ti": [2.5]}, "next_atom_beyond_those_A": 3.12, "Voronoi_volume_A3": 12.5}, "nearest_atom_to_that_site_now_A": 2.01, "Ni_to_that_A": 4.87, "over_the_lowest_form_eV": {"r²SCAN": 0.0}}, {"form": "B", "Ni": {"height_A": -1.02, "neighbours_A": {"Ti": [2.41, 2.82], "Cu": [2.45, 2.52, 2.52, 2.52, 2.54, 2.56, 2.62, 2.65, 2.66]}, "next_atom_beyond_those_A": 3.14, "Voronoi_volume_A3": 12.4, "from_the_nearest_Cu_site_A": 0.37, "Bader_charge_e": -0.46, "moment_muB": 0.0}, "emptiest_Cu_site_before_it_was_emptied": {"height_A": -1.16, "neighbours_A": {"Cu": [2.4, 2.49, 2.53, 2.53, 2.54, 2.54, 2.54, 2.59, 2.66], "Ti": [2.5]}, "next_atom_beyond_those_A": 3.12, "Voronoi_volume_A3": 12.5}, "nearest_atom_to_that_site_now_A": 2.02, "Ni_to_that_A": 3.92, "over_the_lowest_form_eV": {"r²SCAN": 0.02}}, {"form": "C", "Ni": {"height_A": -0.99, "neighbours_A": {"Ti": [2.39, 2.8], "Cu": [2.42, 2.5, 2.52, 2.55, 2.57, 2.58, 2.58, 2.65]}, "next_atom_beyond_those_A": 3.11, "Voronoi_volume_A3": 13.1, "from_the_nearest_Cu_site_A": 0.35, "Bader_charge_e": -0.5, "moment_muB": 0.0}, "emptiest_Cu_site_before_it_was_emptied": {"height_A": -1.16, "neighbours_A": {"Cu": [2.4, 2.49, 2.53, 2.53, 2.54, 2.54, 2.54, 2.59, 2.66], "Ti": [2.5]}, "next_atom_beyond_those_A": 3.12, "Voronoi_volume_A3": 12.5}, "nearest_atom_to_that_site_now_A": 2.02, "Ni_to_that_A": 2.38, "over_the_lowest_form_eV": {"r²SCAN": 0.05}}, {"form": "D", "Ni": {"height_A": -0.97, "neighbours_A": {"Cu": [2.44, 2.45, 2.46, 2.59, 2.61, 2.63, 2.64, 2.65, 2.65], "Ti": [2.57, 2.58, 2.89]}, "next_atom_beyond_those_A": 3.52, "Voronoi_volume_A3": 12.3, "from_the_nearest_Cu_site_A": 0.33, "Bader_charge_e": -0.57, "moment_muB": -0.0}, "emptiest_Cu_site_before_it_was_emptied": {"height_A": -1.16, "neighbours_A": {"Cu": [2.4, 2.49, 2.53, 2.53, 2.54, 2.54, 2.54, 2.59, 2.66], "Ti": [2.5]}, "next_atom_beyond_those_A": 3.12, "Voronoi_volume_A3": 12.5}, "nearest_atom_to_that_site_now_A": 1.97, "Ni_to_that_A": 4.41, "over_the_lowest_form_eV": {"r²SCAN": 0.08}}, {"form": "E", "Ni": {"height_A": -0.95, "neighbours_A": {"Ti": [2.36, 2.66], "Cu": [2.4, 2.4, 2.44, 2.45, 2.64, 2.68, 2.72]}, "next_atom_beyond_those_A": 2.98, "Voronoi_volume_A3": 12.7, "from_the_nearest_Cu_site_A": 1.08, "Bader_charge_e": -0.53, "moment_muB": 0.0}, "emptiest_Cu_site_before_it_was_emptied": {"height_A": -1.16, "neighbours_A": {"Cu": [2.4, 2.49, 2.53, 2.53, 2.54, 2.54, 2.54, 2.59, 2.66], "Ti": [2.5]}, "next_atom_beyond_those_A": 3.12, "Voronoi_volume_A3": 12.5}, "nearest_atom_to_that_site_now_A": 1.49, "Ni_to_that_A": 4.0, "host_atoms_well_off_their_sites": 7, "over_the_lowest_form_eV": {"r²SCAN": 0.39}}], "lowest_form_over_the_lowest_state_of_Ni_here_eV": {"r²SCAN": 0.97, "PBEsol": 1.08, "RPBE": 0.93}, "main_hops": [{"hop": 1, "between_forms": ["one that isn't listed", "one that isn't listed"], "atoms_that_move_A": [["Cu", 2.37]], "Cu_at_the_top": {"height_A": -2.08, "neighbours_A": {"Ni": [2.34], "Cu": [2.37, 2.37, 2.39, 2.62, 2.72, 2.75, 2.76]}, "next_atom_beyond_those_A": 3.19, "Voronoi_volume_A3": 14.3, "Bader_charge_e": 0.03, "moment_muB": -0.0}, "top_over_the_lowest_form_eV": {"r²SCAN": 0.64}}, {"hop": 2, "between_forms": ["E", "one that isn't listed"], "atoms_that_move_A": [["Cu", 1.59], ["Cu", 1.42], ["Ni", 1.42], ["Cu", 1.11], ["Cu", 1.05], ["Cu", 0.94]], "Ni_at_the_top": {"height_A": -0.93, "neighbours_A": {"Cu": [2.34, 2.34, 2.43, 2.47, 2.54], "Ti": [2.46, 2.49]}, "next_atom_beyond_those_A": 3.0, "Voronoi_volume_A3": 13.1, "Bader_charge_e": -0.57, "moment_muB": 0.0}, "top_over_the_lowest_form_eV": {"r²SCAN": 0.7}}, {"hop": 3, "between_forms": ["one that isn't listed", "C"], "atoms_that_move_A": [["Cu", 2.44]], "Cu_at_the_top": {"height_A": -2.12, "neighbours_A": {"Cu": [2.34, 2.36, 2.37, 2.39, 2.66, 2.72, 2.73, 2.74]}, "next_atom_beyond_those_A": 3.14, "Voronoi_volume_A3": 14.4, "Bader_charge_e": 0.05, "moment_muB": 0.0}, "top_over_the_lowest_form_eV": {"r²SCAN": 0.7}}, {"hop": 4, "between_forms": ["E", "A"], "atoms_that_move_A": [["Cu", 1.33], ["Ni", 1.28], ["Cu", 1.18], ["Cu", 1.16], ["Cu", 1.08], ["Cu", 0.89]], "Ni_at_the_top": {"height_A": -0.99, "neighbours_A": {"Cu": [2.31, 2.37, 2.4, 2.51, 2.58, 2.6, 2.68], "Ti": [2.31]}, "next_atom_beyond_those_A": 2.9, "Voronoi_volume_A3": 12.3, "Bader_charge_e": -0.48, "moment_muB": 0.0}, "top_over_its_two_ends_eV": {"r²SCAN": [0.32, 0.71]}, "top_over_the_lowest_form_eV": {"r²SCAN": 0.71}}], "lowest_route_along_[-101]": {"highest_hop": 4, "migration_barrier_eV": {"r²SCAN": 0.71, "PBEsol": 0.76, "RPBE": 0.57}}, "lowest_route_along_[1-21]": {"highest_hop": 4, "migration_barrier_eV": {"r²SCAN": 0.71, "PBEsol": 0.76, "RPBE": 0.57}}}, {"defect": "Ni as an interstitial, or on a site beside an interstitial Cu atom", "no_result": "No form of it was relaxed at the interface in an otherwise unchanged host."}], "result": {"in the perfect crystal": {"carried_in_r²SCAN_by": "Ni in place of Cu, with one Cu vacancy", "activation_energy_eV": {"r²SCAN": 2.28, "PBEsol": 2.38, "RPBE": 1.98}}, "along [-101]": {"carried_in_r²SCAN_by": "Ni in place of Cu, with one Cu vacancy", "activation_energy_eV": {"r²SCAN": 1.68, "PBEsol": 1.84, "RPBE": 1.49}}, "along [1-21]": {"carried_in_r²SCAN_by": "Ni in place of Cu, with one Cu vacancy", "activation_energy_eV": {"r²SCAN": 1.68, "PBEsol": 1.84, "RPBE": 1.49}}, "segregation_energy_eV_negative_if_bound": {"r²SCAN": -0.24, "PBEsol": -0.21, "RPBE": -0.2}, "easiest_top_over_the_lowest_state_in_the_perfect_crystal_eV": {"r²SCAN": 1.44, "PBEsol": 1.63, "RPBE": 1.29}, "easiest_direction_less_the_perfect_crystal_eV": {"r²SCAN": -0.6, "PBEsol": -0.54, "RPBE": -0.49}, "agreement": "The methods agree on the sign. In r²SCAN, PBEsol and RPBE the activation energy is lower along the interface. They span 0.11 eV, or 18% of the largest.", "with_the_segregation_energy_counted": {"about": "That difference plus the segregation energy is the change in the activation energy of the flux of Ni, while it's dilute and in equilibrium with the perfect crystal. A strongly bound one soon fills its sites, and then gains less.", "easiest_direction_less_the_perfect_crystal_eV": {"r²SCAN": -0.84, "PBEsol": -0.75, "RPBE": -0.69}, "agreement": "The methods agree on the sign. In r²SCAN, PBEsol and RPBE that flux has a lower activation energy along the interface. They span 0.15 eV, or 18% of the largest."}, "log10_rates": {"about": "The common logarithm of (kT/h) exp(−E/kT), per second, with that activation energy as E. The prefactor is assumed, and entropies and correlation are left out, so it may be off by a few powers of ten.", "at_100_C": {"easiest direction": {"r²SCAN": -9.8, "PBEsol": -12.0, "RPBE": -7.2, "spread": 4.8}, "perfect crystal": {"r²SCAN": -17.9, "PBEsol": -19.3, "RPBE": -13.9, "spread": 5.4}}, "at_400_C": {"easiest direction": {"r²SCAN": 0.6, "PBEsol": -0.6, "RPBE": 2.0, "spread": 2.6}, "perfect crystal": {"r²SCAN": -3.9, "PBEsol": -4.7, "RPBE": -1.7, "spread": 3.0}}}}, "structures": {"of": "Ni in place of Cu, with one Cu vacancy, at the interface, relaxed in r²SCAN", "cell_A": [[7.5849, 4.3791, 0.0], [-7.5849, 4.3791, 0.0], [0.0, 0.0, 24.2582]], "interface_at_z_A": 12.13, "symbols": "N N N Ti Ti Ti N N N Ti Ti Ti N N N Ti Ti Ti Cu Cu Cu Cu Cu Cu Cu Cu Cu Cu Cu Cu Ti Ti Ti N N N Ti Ti Ti N N N Ti Ti Ti Ti Ti Ti N N N Ti Ti Ti N N N Ti Ti Ti Ti Ti Ti N N N Ti Ti Ti N N N Ti Ti Ti Cu Cu Cu Cu Cu Cu Cu Cu Cu Cu Cu Cu Cu Cu Cu Cu Cu Cu Cu Cu Cu Cu Cu Cu Cu Cu Cu Cu Cu Cu Cu Cu Cu Cu Cu Cu Cu Cu Cu Cu Cu Cu Cu Cu Cu Cu Cu Cu Cu Cu Cu Cu Cu Cu Cu Cu Cu Cu Cu Cu Cu Cu Cu Cu Cu Cu Cu Cu Cu Cu Ni", "lowest_form_A": [[-1.7, 2.94, 19.38], [0.83, 1.48, 19.42], [3.36, 0.02, 19.42], [2.54, 1.51, 20.56], [-2.52, 4.37, 20.56], [-0.04, 2.94, 20.56], [-4.22, 7.32, 19.38], [-1.7, 5.86, 19.42], [0.83, 4.4, 19.42], [0.01, 5.89, 20.56], [-5.05, 8.75, 20.56], [-2.57, 7.32, 20.56], [0.83, 7.32, 19.38], [3.36, 5.86, 19.42], [5.89, 4.4, 19.42], [5.06, 5.89, 20.56], [0.01, 8.75, 20.56], [2.49, 7.32, 20.56], [0.97, 2.94, 22.84], [2.03, 0.63, 22.84], [4.56, 0.86, 22.84], [-1.7, 2.94, 22.77], [-1.56, 7.32, 22.84], [-0.5, 5.01, 22.84], [2.03, 5.24, 22.84], [-4.22, 7.32, 22.77], [3.5, 7.32, 22.84], [4.56, 5.01, 22.84], [7.08, 5.24, 22.84], [0.83, 7.32, 22.77], [2.57, 1.5, 13.26], [-2.5, 4.38, 13.27], [-0.01, 2.94, 13.22], [-0.82, 1.47, 14.42], [1.71, 0.03, 14.43], [1.7, 2.94, 14.41], [3.38, 0.02, 15.63], [-1.68, 2.94, 15.64], [0.86, 1.48, 15.64], [0.0, 0.02, 16.91], [0.0, 2.94, 16.91], [2.54, 1.48, 16.91], [1.68, 2.94, 18.18], [-0.84, 1.47, 18.18], [1.68, 0.02, 18.18], [0.05, 5.86, 13.28], [-5.01, 8.75, 13.26], [-2.5, 7.31, 13.09], [-3.34, 5.87, 14.39], [-0.82, 4.4, 14.42], [-0.83, 7.31, 14.39], [0.86, 4.39, 15.64], [-4.19, 7.32, 15.62], [-1.68, 5.87, 15.62], [-2.52, 4.4, 16.91], [-2.52, 7.32, 16.9], [0.0, 5.86, 16.91], [-0.85, 7.32, 18.18], [-3.37, 5.86, 18.18], [-0.84, 4.4, 18.18], [5.09, 5.86, 13.26], [0.05, 8.77, 13.28], [2.5, 7.31, 13.26], [1.71, 5.84, 14.43], [4.25, 4.38, 14.39], [4.22, 7.31, 14.41], [5.91, 4.38, 15.62], [0.86, 7.32, 15.65], [3.38, 5.86, 15.64], [2.54, 4.39, 16.91], [2.54, 7.32, 16.91], [5.06, 5.85, 16.91], [4.2, 7.32, 18.18], [1.68, 5.85, 18.18], [4.21, 4.4, 18.18], [2.05, 2.18, 0.67], [3.3, 0.02, 0.67], [0.74, 0.01, 0.66], [-0.49, 2.24, 0.67], [3.25, 1.47, 2.74], [1.98, 3.66, 2.74], [-0.55, 3.67, 2.74], [0.71, 1.48, 2.73], [-0.61, 0.75, 4.82], [-1.87, 2.94, 4.81], [0.66, 2.94, 4.81], [1.92, 0.75, 4.81], [0.6, 0.02, 6.89], [-0.66, 2.21, 6.89], [1.86, 2.2, 6.88], [3.12, 0.01, 6.87], [-0.69, 3.66, 8.97], [0.52, 1.46, 8.96], [3.05, 1.47, 8.95], [1.84, 3.67, 8.95], [1.68, 0.65, 11.03], [-0.87, 0.75, 11.05], [-1.96, 2.93, 11.07], [-0.48, 6.56, 0.67], [0.77, 4.4, 0.67], [-1.79, 4.39, 0.66], [-3.02, 6.62, 0.67], [0.72, 5.86, 2.74], [-0.56, 8.04, 2.74], [-3.08, 8.05, 2.74], [-1.82, 5.86, 2.74], [-3.13, 5.12, 4.82], [-4.4, 7.31, 4.81], [-1.87, 7.32, 4.82], [-0.6, 5.13, 4.81], [-1.91, 4.4, 6.88], [-3.19, 6.58, 6.9], [-0.66, 6.59, 6.9], [0.61, 4.39, 6.88], [-3.23, 8.02, 8.98], [-1.99, 5.87, 8.98], [0.52, 5.86, 8.95], [-0.73, 8.04, 9.0], [-0.86, 5.09, 11.05], [-3.36, 5.19, 11.03], [-4.55, 7.3, 11.06], [4.58, 6.56, 0.67], [5.83, 4.4, 0.67], [3.27, 4.39, 0.66], [2.04, 6.62, 0.66], [5.78, 5.86, 2.74], [4.5, 8.04, 2.74], [1.97, 8.05, 2.74], [3.24, 5.85, 2.73], [1.93, 5.12, 4.8], [0.66, 7.32, 4.81], [3.19, 7.31, 4.8], [4.45, 5.12, 4.81], [3.14, 4.39, 6.87], [1.87, 6.58, 6.86], [4.4, 6.59, 6.87], [5.66, 4.39, 6.9], [1.8, 8.02, 8.94], [3.08, 5.84, 8.91], [5.58, 5.86, 8.96], [4.38, 8.07, 8.92], [3.17, 7.3, 10.91], [4.21, 5.04, 11.03], [1.68, 5.19, 11.02], [0.44, 7.3, 11.09], [0.62, 2.91, 11.02]], "top_of_the_easiest_route_A": [[-1.7, 2.94, 19.38], [0.83, 1.48, 19.42], [3.36, 0.02, 19.42], [2.54, 1.51, 20.56], [-2.52, 4.37, 20.56], [-0.04, 2.94, 20.56], [-4.22, 7.32, 19.38], [-1.7, 5.86, 19.42], [0.83, 4.4, 19.42], [0.01, 5.89, 20.56], [-5.05, 8.75, 20.56], [-2.57, 7.32, 20.56], [0.83, 7.32, 19.38], [3.36, 5.86, 19.42], [5.89, 4.4, 19.42], [5.06, 5.89, 20.56], [0.01, 8.75, 20.56], [2.49, 7.32, 20.56], [0.97, 2.94, 22.84], [2.03, 0.63, 22.84], [4.56, 0.86, 22.84], [-1.7, 2.94, 22.77], [-1.56, 7.32, 22.84], [-0.5, 5.01, 22.84], [2.03, 5.24, 22.84], [-4.22, 7.32, 22.77], [3.5, 7.32, 22.84], [4.56, 5.01, 22.84], [7.08, 5.24, 22.84], [0.83, 7.32, 22.77], [2.55, 1.44, 13.23], [-2.52, 4.36, 13.31], [-0.01, 2.88, 13.24], [-0.84, 1.45, 14.44], [1.69, -0.01, 14.41], [1.68, 2.91, 14.4], [3.37, -0.0, 15.64], [-1.68, 2.92, 15.65], [0.84, 1.46, 15.64], [-0.0, 0.0, 16.91], [0.0, 2.93, 16.91], [2.53, 1.47, 16.91], [1.67, 2.93, 18.18], [-0.85, 1.47, 18.18], [1.68, 0.02, 18.18], [0.01, 5.86, 13.12], [-5.07, 8.74, 13.2], [-2.54, 7.29, 13.28], [-3.36, 5.84, 14.44], [-0.83, 4.38, 14.39], [-0.84, 7.29, 14.4], [0.84, 4.39, 15.6], [-4.22, 7.3, 15.64], [-1.67, 5.84, 15.63], [-2.53, 4.39, 16.91], [-2.53, 7.3, 16.91], [0.0, 5.84, 16.9], [-0.86, 7.31, 18.18], [-3.38, 5.85, 18.18], [-0.85, 4.4, 18.18], [5.08, 5.84, 13.28], [0.0, 8.76, 13.27], [2.53, 7.28, 13.24], [1.68, 5.83, 14.38], [4.2, 4.38, 14.41], [4.21, 7.29, 14.42], [5.9, 4.38, 15.64], [0.84, 7.29, 15.62], [3.37, 5.84, 15.63], [2.52, 4.39, 16.9], [2.52, 7.3, 16.91], [5.05, 5.85, 16.91], [4.2, 7.31, 18.18], [1.68, 5.85, 18.18], [4.21, 4.4, 18.18], [2.1, 2.26, 0.67], [3.35, 0.09, 0.67], [0.79, 0.08, 0.67], [-0.44, 2.3, 0.66], [3.34, 1.6, 2.74], [2.06, 3.79, 2.76], [-0.46, 3.79, 2.74], [0.8, 1.6, 2.73], [-0.48, 0.93, 4.79], [-1.74, 3.11, 4.8], [0.8, 3.12, 4.84], [2.06, 0.94, 4.8], [0.78, 0.27, 6.85], [-0.5, 2.44, 6.86], [2.06, 2.45, 6.93], [3.31, 0.26, 6.88], [-0.57, 3.95, 8.95], [0.71, 1.8, 8.91], [3.3, 1.72, 9.05], [2.06, 3.93, 9.14], [3.32, -0.14, 11.1], [-0.65, 1.24, 11.04], [-1.99, 3.15, 11.08], [-0.42, 6.63, 0.67], [0.82, 4.46, 0.67], [-1.74, 4.46, 0.67], [-2.97, 6.68, 0.66], [0.81, 5.98, 2.75], [-0.46, 8.16, 2.74], [-2.99, 8.17, 2.74], [-1.72, 5.98, 2.73], [-3.0, 5.3, 4.8], [-4.27, 7.5, 4.82], [-1.74, 7.49, 4.8], [-0.46, 5.3, 4.82], [-1.75, 4.63, 6.86], [-3.02, 6.81, 6.87], [-0.46, 6.82, 6.86], [0.79, 4.62, 6.96], [-3.01, 8.28, 8.94], [-1.72, 6.18, 8.87], [0.75, 6.13, 9.05], [-0.45, 8.36, 8.9], [-1.49, 7.78, 11.02], [-2.16, 5.54, 11.11], [-4.01, 7.4, 11.12], [4.63, 6.63, 0.67], [5.87, 4.46, 0.67], [3.32, 4.46, 0.67], [2.09, 6.68, 0.66], [5.86, 5.98, 2.74], [4.59, 8.16, 2.74], [2.06, 8.18, 2.73], [3.32, 5.98, 2.74], [2.05, 5.31, 4.85], [0.8, 7.5, 4.8], [3.31, 7.5, 4.81], [4.57, 5.3, 4.81], [3.3, 4.62, 6.92], [2.03, 6.83, 6.9], [4.56, 6.82, 6.87], [5.83, 4.62, 6.86], [2.04, 8.36, 8.93], [3.28, 6.17, 8.94], [5.78, 6.12, 8.92], [4.57, 8.35, 8.95], [2.1, 5.84, 11.08], [4.42, 5.29, 10.96], [0.5, 4.02, 11.08], [0.93, 7.95, 11.05], [1.61, 1.7, 11.14]]}, "notes_on_the_results": {"doubts": ["For Ni in place of Cu, with one Cu vacancy, at the interface: its highest hop along [-101] moves 6 atoms at once, by 6.9 Å in all, in a cell only 8.8 Å wide, so its barrier may depend on that width.", "For Ni in place of Cu, with one Cu vacancy, at the interface: its highest hop along [1-21] moves 6 atoms at once, by 6.9 Å in all, in a cell only 8.8 Å wide, so its barrier may depend on that width."]}, "run_times": ["search for forms and paths on the learned potential PET-MAD, 21 runs (107 to 148 atoms): 2 to 5,309 s each on 8 vCPUs (AMD EPYC, Intel Xeon).", "search for forms and paths on the learned potential PET-MAD, 3 runs (146 to 148 atoms): 3 to 1,586 s each on 16 vCPUs (AMD EPYC, Intel Xeon).", "force constants on the learned potential PET-MAD, from which DFT's optimiser starts, 33 runs (146 to 148 atoms): 41 to 282 s each on 8 vCPUs (AMD EPYC, Intel Xeon).", "r²SCAN relaxations of forms, paths and saddles in the DFT code, 36 runs (146 to 148 atoms): 16 to 159 s each on one H100.", "r²SCAN single point, with a search for lower electronic states, in the DFT code, 17 runs (107 to 147 atoms): 31 to 51 s each on one H100.", "PBEsol stresses of the perfect crystal, for its lattice, in the DFT code (1 atoms): 4 s on 16 vCPUs (AMD EPYC).", "PBEsol single point, with a search for lower electronic states, in the DFT code, 10 runs (107 to 147 atoms): 25 to 44 s each on one H100.", "RPBE stresses of the perfect crystal, for its lattice, in the DFT code (1 atoms): 5 s on 16 vCPUs (AMD EPYC).", "RPBE single point, with a search for lower electronic states, in the DFT code, 10 runs (107 to 147 atoms): 26 to 45 s each on one H100.", "r²SCAN single point, with a search for lower electronic states, in the DFT code (147 atoms): 46 s on one H200.", "PBEsol single point, with a search for lower electronic states, in the DFT code (147 atoms): 26 s on one H200.", "RPBE single point, with a search for lower electronic states, in the DFT code (147 atoms): 28 s on one H200.", "r²SCAN relaxations of forms, paths and saddles in the DFT code, 8 runs (107 to 108 atoms): 292 to 1,163 s each on 16 vCPUs (AMD EPYC 9755, Intel Xeon 6975P-C, Intel Xeon Platinum 8124M)."]}